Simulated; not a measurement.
{"formula": "KAlB14", "space_group": "Imma", "property": "refractive index and optical absorption", "method": {"name": "r²SCAN by independent particles, moved to HSE06's gap, without excitons, local fields, phonons or spin–orbit coupling", "program": "dft", "known_error": "In our tests on 54 crystals with direct gaps over 1.2 eV, it missed the refractive index measured below the gap by 3% on average, while Abbe numbers were about a quarter too high, and absorption near the edge was often only half the measured."}, "notes": ["The onsets share the error of HSE06's gap. In our tests on 150 semiconductors to which it gave 1 to 4 eV, HSE06 missed the measured gap by 0.3 eV on average, and was up to about 1 eV too narrow in ionic ones.", "Coordinates of k are in the reciprocal axes of the conventional cell.", "The remaining notes are on the crystal's structure and ground state.", "The gap in r²SCAN is typically 20 to 30% too narrow, by our tests."], "values": {"refractive_index_at_long_wavelengths": 2.86, "electronic_permittivity": 8.19, "refractive_index_at_589_nm": 3.02, "refractive_index_at_589_nm_by_polarisation": {"along a": 2.99, "along b": 3.11, "along c": 2.95}, "birefringence_at_long_wavelengths": 0.114, "birefringence_at_589_nm": 0.159, "abbe_number": 15, "onset_of_direct_absorption_at_1_per_μm_eV": 3.22, "onset_above_band_gap_eV": 0.45, "onset_of_direct_absorption_at_10_per_μm_eV": 3.49, "direct_absorption_at_589_nm_per_μm": 0, "efficiency_of_an_ideal_solar_cell_0.5_μm_thick_by_direct_absorption_percent": 2.5}, "structure": {"cell": {"a": 5.833, "b": 10.664, "c": 8.356}, "sites": [["K", "4e", 0, 0.25, 0.6508], ["Al", "4c", 0.25, 0.25, 0.25], ["B", "8h", 0, 0.0855, 0.164], ["B", "8h", 0, 0.1432, 0.3685], ["B", "8h", 0, 0.1647, 0.9681], ["B", "16j", 0.1612, 0.0562, 0.8387], ["B", "16j", 0.25, 0.0779, 0.0451]], "relaxed_in": "r²SCAN", "starting_structure": "a guess, made by putting other elements into another crystal's structure, and relaxing or resizing it with learned potentials"}, "ground_state": {"method": "r²SCAN", "program": "dft", "energy_above_hull_meV_per_atom": 0, "magnetic_order": "none"}, "notes_on_the_results": {"notes": ["Every transition is moved up by 0.49 eV, which makes the least direct gap 3.09 eV, as in HSE06. The band gap in HSE06 is 2.77 eV, and without phonons nothing is absorbed between the two.", "The transition across r²SCAN's least direct gap, at a point near k = (0.28, 0, 0), is weak: its Kane energy 2|p|²/m is 0.02 eV, as a mean over polarisations (0.00 along a, 0.00 along b and 0.05 along c). The first transition at that point whose mean Kane energy is 1 eV or more lies 1.69 eV higher.", "Some polarisation reaches 1 per μm at 3.15 eV, and at 3.27 eV all of them do, a spread of 0.12 eV. By axis, it is first reached at 3.15 eV along a, 3.25 eV along b and 3.27 eV along c.", "Up to 10 eV, the mean ε₂, smoothed by 0.1 eV, has a peak of 14 at 7.5 eV.", "Sunlight (AM1.5G) offers 3.4 mA/cm² above the band gap of 2.77 eV, of which a film 500 nm thick on a mirror, with no reflection at its front, absorbs 1.1 by direct transitions. With only the radiative loss of a perfect absorber with that gap, a film's efficiency would be 2.5%. With so indirect a gap a real film also absorbs with a phonon's help, as silicon does, and could be far more efficient."]}, "run_times": {"this_property": ["HSE06 single point with band energies (32 atoms, 45 k-points, bands at 8 k-points): 36 s on 16 vCPUs (Intel Xeon).", "r²SCAN single point with independent-particle optics (32 atoms, 72 k-points, 36-point k-mesh for the optics, 124 bands, k·p interpolation between the k-points): 82 s on 4 vCPUs (Intel Xeon).", "r²SCAN single point with independent-particle optics (32 atoms, 72 k-points, 1 k-point for the optics, 43 empty bands): 19 s on 4 vCPUs (Intel Xeon).", "Together these used 16 vCPU-minutes."]}}